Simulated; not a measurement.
{"formula": "AgGa8Al5", "space_group": "I-4", "property": "optical response and colour of a metal", "method": {"name": "r²SCAN", "program": "dft", "known_error": "In our tests on 21 metals, its reflectance near 633 nm missed the measured one by 4 percentage points in the median, but by 19 to 28 in copper, TiN and AuAl₂, and in an earlier test by 38 in VN."}, "notes": ["The spectrum is that of independent particles, without local fields or spin–orbit coupling. The free electrons' damping isn't calculated, but taken as 0.1 eV. The transitions between bands are smeared by 0.1 eV, and their lifetimes, which would smooth peaks and dips, are left out.", "A reflectance is a flat surface's at normal incidence, and the colour is that of its mirror reflection in daylight. They and ε are means over polarisations. The film is free-standing and has that mean ε, and the sunlight is AM1.5G. The sphere is far smaller than the wavelength, and a value for a range is a mean over photon energy.", "The lowest plasmon is taken as the first energy at which ε₁ rises through zero with an ε₂ under 2, or under 5 if that zero is sharp. The strongest peak of energy loss can lie far higher. Over 8 eV ε₁ often grazes zero, so the plasmon can be many eV wide, and another zero could have counted. Its energy hasn't been tested against measurement."], "values": {"unscreened_plasma_energy_of_free_electrons_eV": 4.9, "least_unscreened_plasma_energy_over_polarisations_eV": 4.82, "polarisation_of_plasmon_and_onset": "none, as they are those of the mean ε", "lowest_plasmon_eV": 14.01, "interband_onset_eV": null, "reflectance_percent": {"450 nm": 80, "550 nm": 79, "633 nm": 78, "650 nm": 78}, "permittivity_at_633_nm": {"ε1": -31, "ε2": 41}, "interband_ε2": {"0.5 eV": 200, "0.75 eV": 133, "1 eV": 99, "1.25 eV": 72, "1.5 eV": 57, "2 eV": 40, "3 eV": 14, "5 eV": 2.6}, "plasmonic_quality_−ε1/ε2_at_633_nm": 0.74, "colour_CIELAB": {"L*": 91, "a*": 0, "b*": -1, "C*": 1}, "sunlight_absorbed_by_an_opaque_piece_percent": 20, "daylight_through_a_10_nm_film_percent": 8, "width_of_hyperbolic_range_eV": 0.0, "absorption_of_a_small_sphere_in_water_um2_per_um3": {"400 to 700 nm": 5.5, "700 to 1350 nm": 1.8}, "mean_interband_ε2_from_800_to_2500_nm": 105}, "structure": {"cell": {"a": 8.541, "c": 7.016}, "sites": [["Ag", "2a", 0, 0, 0], ["Ga", "8g", 0.0599, 0.1546, 0.3304], ["Ga", "8g", 0.1721, 0.3368, 0.0117], ["Al", "2c", 0, 0.5, 0.25], ["Al", "8g", 0.1064, 0.6543, 0.8687]], "relaxed_in": "r²SCAN", "starting_structure": "a calculated one from the Alexandria database"}, "ground_state": {"method": "r²SCAN", "program": "dft", "energy_above_hull_meV_per_atom": 121, "magnetic_order": "none"}, "notes_on_the_results": {"notes": ["The free electrons' plasma energy is 4.90 eV (4.8 across c and 5.0 along c). With the transitions between bands, the lowest plasmon lies at 14.01 eV, where the mean ε₁ rises through zero and ε₂, with the free electrons' part, is 0.17.", "The mean ε₂ of the transitions between bands is already over 1 at 0.3 eV, the lowest energy that is looked at, so no onset is given. A clear window, in which it stays under 1 just above the plasmon, is looked for only where the plasmon lies under 5 eV.", "The absorption of a small sphere of it in water has no strong, clear peak between 0.5 and 5 eV, but rises to 50 μm² per μm³ by 5 eV. The sphere's plasmon needs ε₁ near −3.5 and a small ε₂."]}, "run_times": {"this_property": ["r²SCAN single point with independent-particle optics (14 atoms, 256 k-points, 146 bands, k·p interpolation between the k-points): 2.6 min on 4 vCPUs (Intel Xeon)."]}}